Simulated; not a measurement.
{"formula": "K2CaMgBi2", "space_group": "P-4m2", "property": "relaxed structure and formation energy", "method": {"name": "r²SCAN+rVV10", "program": "our DFT code"}, "notes": ["A learned potential took the relaxation's first steps, and DFT finished it. No distortion of lower symmetry was looked for, except any that an order of spins or orbitals brings, so the crystal may be unstable against one.", "The values with spin–orbit coupling rest on a further run, with no atom moved. All the others leave it out. In our tests on six compounds, our DFT code and VASP differed by 0.01 eV per atom on average in the coupling's effect on the formation energy.", "The hull is built from a list of measured and predicted phases of these elements, in the same method. Most of those were relaxed by a learned potential and then loosely by DFT, which in a few left the potential's cell as it was.", "Without spin–orbit coupling, which lowers free atoms of Tl, Pb, Bi and Po, the cohesive energy is too high.", "The formation energy is relative to bcc K, fcc Ca, hcp Mg and rhombohedral Bi.", "Our list of phases has no other structure of this formula, so none was compared.", "Its two gaps alone don't show whether spin–orbit coupling has inverted the bands.", "Without spin–orbit coupling, the gap in r²SCAN+rVV10 of a compound of Pb, Bi or Po can be far wider than the real one, as it is in PbTe and Bi₂Te₃.", "With spin–orbit coupling a gap in r²SCAN+rVV10 is usually too narrow, unless the bands are inverted, so it needn't be nearer the real one than the gap without."], "structure": {"cell": {"a": 5.086, "c": 8.408}, "sites": [["K", "2g", 0, 0.5, 0.3567], ["Ca", "1a", 0, 0, 0], ["Mg", "1b", 0.5, 0.5, 0], ["Bi", "2g", 0, 0.5, 0.788]], "relaxed_in": "r²SCAN+rVV10", "before_relaxation": {"source": "a calculated one from the Open Quantum Materials Database", "space_group": "P-4m2", "cell": {"a": 5.125, "c": 8.595}, "sites": [["K", "2g", 0, 0.5, 0.3536], ["Ca", "1a", 0, 0, 0], ["Mg", "1b", 0.5, 0.5, 0], ["Bi", "2g", 0, 0.5, 0.7876]]}}, "values": {"formation_energy_eV_per_atom": -0.744, "energy_above_hull_meV_per_atom": 4, "cohesive_energy_eV_per_atom": 2.57, "band_gap_eV": 1.11, "gap_is_direct": true, "least_direct_gap_eV": 1.11, "density_g_per_cm3": 4.28, "volume_Å3_per_atom": 36.25, "magnetic_order": "none", "formation_energy_with_spin_orbit_eV_per_atom": -0.727, "band_gap_with_spin_orbit_eV": 0.67, "least_direct_gap_with_spin_orbit_eV": 0.67, "dimensions_of_bonding": 3, "is_polar": false, "nearest_neighbours_Å": {"Ca–Bi": 3.11, "Mg–Bi": 3.11, "K–Bi": 3.63}, "neighbours": {"K": "5 Bi (1 at 3.63 and 4 at 3.80 Å), 2 Ca at 3.93 Å, 2 Mg at 3.93 Å and 4 K at 4.33 Å", "Ca": "4 Bi at 3.11 Å, 4 Mg at 3.60 Å and 4 K at 3.93 Å", "Mg": "4 Bi at 3.11 Å, 4 Ca at 3.60 Å and 4 K at 3.93 Å", "Bi": "2 Ca at 3.11 Å, 2 Mg at 3.11 Å and 5 K (1 at 3.63 and 4 at 3.80 Å)"}, "lowest_mixture_of_other_formulas": [{"formula": "KCaBi", "space_group": "Pnma", "share_of_atoms": 0.5, "formation_energy_eV_per_atom": -0.874, "structure_is_from": "our own calculations"}, {"formula": "KMgBi", "space_group": "P4/nmm", "share_of_atoms": 0.5, "formation_energy_eV_per_atom": -0.622, "structure_is_from": "the Materials Project"}], "energy_above_that_mixture_meV_per_atom": 4}, "notes_on_the_results": {"notes": ["No moments survive from a start with parallel spins.", "The band gap is direct, at Γ."], "on_the_method": {"known_error": "On compounds with a large volume per atom in our tests, it missed measured formation enthalpies by 0.06 eV per atom and volumes by 1.7% on average. Its competing phases and elements may have used any of our builds. Put on one zero, their energies agreed within 0.13 meV per atom in nine of ten, but about one magnetic run in fifty ended in another state."}}, "run_times": {"relaxation_and_ground_state": ["The learned potential PET-MAD, first guess at the structure, which DFT may not use (6 atoms): 10 s on 4 vCPUs (Intel Xeon).", "Our DFT code, r²SCAN+rVV10 single point, 2 runs (6 atoms): 6 s (36 k-points) and 12 s (75 k-points, spin-polarised) on 4 vCPUs.", "Our DFT code, r²SCAN+rVV10 relaxation, 2 runs (6 atoms): 17 s (75 k-points, 6 steps) and 20 s (192 k-points, 4 steps) on 4 vCPUs.", "Our DFT code, r²SCAN+rVV10 single point with band energies, 4 runs (6 atoms, 75 k-points): from 7 s (bands at 4 k-points) to 14 s (bands at 39 k-points) on 4 vCPUs, summing to 37 s.", "Our DFT code, r²SCAN+rVV10+SOC single point with band energies (6 atoms, 36 k-points, bands at 10 k-points): 19 s on 4 vCPUs (AMD EPYC).", "Our DFT code, r²SCAN+rVV10+SOC single point with band energies (6 atoms, 36 k-points, with a search for the band edges over many further k-points): 7 s on 16 vCPUs (AMD EPYC).", "Together these used 9.9 vCPU-minutes."]}}